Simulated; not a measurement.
{"formula": "Y3RhGe3", "space_group": "C2/m", "property": "optical response and colour of a metal", "method": {"name": "r²SCAN", "program": "dft", "known_error": "In our tests on 21 metals, its reflectance near 633 nm missed the measured one by 4 percentage points in the median, but by 19 to 28 in copper, TiN and AuAl₂, and in an earlier test by 38 in VN."}, "notes": ["The spectrum is that of independent particles, without local fields or spin–orbit coupling. The free electrons' damping isn't calculated, but taken as 0.1 eV. The transitions between bands are smeared by 0.1 eV, and their lifetimes, which would smooth peaks and dips, are left out.", "A reflectance is a flat surface's at normal incidence, and the colour is that of its mirror reflection in daylight. They and ε are means over polarisations. The film is free-standing and has that mean ε, and the sunlight is AM1.5G. The sphere is far smaller than the wavelength, and a value for a range is a mean over photon energy. The dip is the lowest clear local minimum from 390 to 750 nm, and its place is only rough.", "The lowest plasmon is taken as the first energy at which ε₁ rises through zero with an ε₂ under 2, or under 5 if that zero is sharp. The strongest peak of energy loss can lie far higher. Over 8 eV ε₁ often grazes zero, so the plasmon can be many eV wide, and another zero could have counted. Its energy hasn't been tested against measurement."], "values": {"unscreened_plasma_energy_of_free_electrons_eV": 2.3, "least_unscreened_plasma_energy_over_polarisations_eV": 2.15, "polarisation_of_plasmon_and_onset": "in the direction in which the crystal conducts best", "lowest_plasmon_eV": 15.38, "interband_onset_eV": null, "reflectance_percent": {"450 nm": 44, "550 nm": 43, "633 nm": 41, "650 nm": 41}, "permittivity_at_633_nm": {"ε1": 6.1, "ε2": 12}, "dip_in_reflectance": {"wavelength_nm": 630, "reflectance_percent": 41}, "interband_ε2": {"0.5 eV": 52, "0.75 eV": 36, "1 eV": 25, "1.25 eV": 21, "1.5 eV": 14, "2 eV": 13, "3 eV": 13, "5 eV": 9.5}, "colour_CIELAB": {"L*": 71, "a*": 0, "b*": -2, "C*": 2}, "sunlight_absorbed_by_an_opaque_piece_percent": 52, "daylight_through_a_10_nm_film_percent": 32, "width_of_hyperbolic_range_eV": 0.0, "absorption_of_a_small_sphere_in_water_um2_per_um3": {"400 to 700 nm": 14, "700 to 1350 nm": 7.3}, "mean_interband_ε2_from_800_to_2500_nm": 28}, "structure": {"cell": {"a": 10.745, "b": 4.258, "c": 13.832, "beta": 110.21}, "sites": [["Y", "4i", 0.0277, 0, 0.3801], ["Y", "4i", 0.0989, 0, 0.9208], ["Y", "4i", 0.2401, 0, 0.2291], ["Rh", "4i", 0.2563, 0, 0.5862], ["Ge", "4i", 0.3673, 0, 0.4516], ["Ge", "4i", 0.3739, 0, 0.9232], ["Ge", "4i", 0.4606, 0, 0.7618]], "relaxed_in": "r²SCAN", "starting_structure": "a calculated one from the Alexandria database"}, "ground_state": {"method": "r²SCAN", "program": "dft", "energy_above_hull_meV_per_atom": 2, "magnetic_order": "none"}, "notes_on_the_results": {"notes": ["The free electrons' plasma energy is 2.30 eV (2.5 at 26° from c, 2.2 along b and 2.2 at 46° from a). The plasmon is given for light polarised in the direction in which the crystal conducts best. That polarisation's ε₁ first rises through zero at 1.45 eV, but with an ε₂ of 15 that is too damped to count as a plasmon. The lowest zero that is sharp, or has little loss, is the plasmon at 15.38 eV.", "For light polarised in the direction in which the crystal conducts best, the ε₂ of the transitions between bands is already over 1 at 0.3 eV, the lowest energy that is looked at, so no onset is given. A clear window, in which it stays under 1 just above the plasmon, is looked for only where the plasmon lies under 5 eV.", "The absorption of a small sphere of it in water has no strong, clear peak between 0.5 and 5 eV, but rises to 48 μm² per μm³ by 5 eV. The sphere's plasmon needs ε₁ near −3.5 and a small ε₂.", "From 0.3 eV, the lowest energy that is looked at, to 1.53 eV, ε₁ is negative for one polarisation and positive for another, and that is the widest of several such stretches. But to count as hyperbolic it has to be larger in size than ε₂ in both, and no such range is 0.05 eV wide. Within that stretch it comes nearest at 1.39 eV, where ε is −5.9 + 17i at 32° from c and 5.7 + 17i along b."]}, "run_times": {"this_property": ["r²SCAN single point with independent-particle optics (14 atoms, 240 k-points, 120-point k-mesh for the optics, 218 bands, k·p interpolation between the k-points): 66 s on 16 vCPUs (AMD EPYC)."]}}